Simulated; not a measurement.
{"formula": "Ba3SmIr2O9", "space_group": "P6_3/mmc", "property": "electric field gradients and quadrupole couplings", "method": {"name": "r²SCAN", "program": "our DFT code", "known_error": "These runs use our DFT code's usual PAW data, as the ground state did."}, "notes": ["The gradients are for atoms at rest. Vzz is the tensor's principal value of largest size. A coupling is the size of eQVzz/h, for the isotope's tabulated quadrupole moment Q (Stone, IAEA, INDC(NDS)-0833, 2021). A site's number counts its element's sites in the structure's order.", "Spin–orbit coupling is left out, which can move the gradients at and beside Ir. In our tests it moved some heavy elements' by next to nothing, and Bi's in Bi₂Se₃ by over half.", "The gradients are those of the magnetic state, whose order, uneven filling of the orbitals or slight distortion can give a site a gradient or an asymmetry that the structure's symmetry forbids. Where it makes a site's atoms differ, the largest is given. An NQR line leaves out the hyperfine field of that order, which would split it.", "In our tests on five metals of lanthanides with 4f in the core, each relaxed in both codes, our DFT code's and VASP's gradients at atoms other than the lanthanide and Pt differed by up to a quarter, and small ones and their asymmetries by more.", "Any hyperfine field from the 4f moments of Sm is left out.", "The remaining notes are on the crystal's structure and ground state.", "Sm is calculated as trivalent, with its 4f electrons held in the core, so their moment and levels are left out. Its PAW file is pslibrary's, regenerated with an added f projector that was set by agreement with VASP.", "Without a U, r²SCAN can turn an insulating oxide or halide with moments into a metal.", "The ground state's values with spin–orbit coupling are our DFT code's without it, plus the changes that VASP finds in r²SCAN, since our DFT code can't add it with our PAW files that hold 4f electrons in the core.", "r²SCAN can give a metal moments that are too large, or that the real one lacks, and can choose the wrong order."], "caution": "Some of these results are doubtful; see the notes after them.", "structure": {"cell": {"a": 5.925, "c": 14.725}, "sites": [["Ba", "2b", 0, 0, 0.25], ["Ba", "4f", "1/3", "2/3", 0.0962], ["Sm", "2a", 0, 0, 0], ["Ir", "4f", "1/3", "2/3", 0.666], ["O", "6h", 0.5086, 0.0172, 0.25], ["O", "12k", 0.1783, 0.3566, 0.5898]], "relaxed_in": "r²SCAN", "starting_structure": "a calculated one from the Materials Project"}, "values": {"sites": {"Ba1": {"Vzz_1e21_V_per_m2": 4.46, "asymmetry": 0.0, "isotope": "137Ba", "quadrupole_coupling_size_MHz": 25.4, "highest_NQR_line_MHz": 12.7}, "Ba2": {"Vzz_1e21_V_per_m2": 3.57, "asymmetry": 0.0, "isotope": "137Ba", "quadrupole_coupling_size_MHz": 20.4, "highest_NQR_line_MHz": 10.2}, "Sm": {"Vzz_1e21_V_per_m2": null}, "Ir": {"Vzz_1e21_V_per_m2": 31.6, "asymmetry": 0.0, "Vzz_axis": "along c", "isotope": "191Ir", "quadrupole_coupling_size_MHz": 623, "highest_NQR_line_MHz": 312}, "O1": {"Vzz_1e21_V_per_m2": -8.59, "asymmetry": 0.0, "isotope": "17O", "quadrupole_coupling_size_MHz": 5.32, "highest_NQR_line_MHz": 1.59}, "O2": {"Vzz_1e21_V_per_m2": 7.74, "asymmetry": 0.2, "isotope": "17O", "quadrupole_coupling_size_MHz": 4.79, "highest_NQR_line_MHz": 1.43}}}, "ground_state": {"method": "r²SCAN", "program": "our DFT code", "energy_above_hull_meV_per_atom": 0, "magnetic_order_without_4f_moments": "ferromagnetic", "kind_of_order_is_decided_in_this_method": false}, "notes_on_the_results": {"notes": ["In 10²¹ V/m², Vzz comes out as −0.69 (asymmetry 0.00) at Sm. That isn't given as a value, since the 4f electrons are frozen as a round shell, which leaves out their own gradient.", "By Löwdin's projections in our DFT code, Ir's d orbitals hold 6.92 electrons, and dxy + dx²−y² − (dxz + dyz)/2 − dz² is +0.41, with z along the axis of Vzz. These counts move charge from anions to cations, so they compare only between sites with like neighbours, and to about 0.03 electron. A positive imbalance makes Vzz more positive, but uneven p orbitals, which aren't counted, often outweigh it.", "The gradient at Ir is less sure than the known error says.", "At Ba1, Ba2, O1 and O2, a coarser mesh of k-points may change the gradient by up to a quarter, or by 0.04 × 10²¹ V/m² where it is small.", "The remaining notes are on the crystal's structure and ground state.", "The magnetic order is undecided, since the lowest states are too close to rank with confidence."]}, "run_times": {"this_property": ["Our DFT code, r²SCAN single point with electric field gradients (30 atoms, 324 k-points, spin-polarised): 9.3 min on 4 vCPUs (Intel Xeon).", "Our DFT code, r²SCAN single point with electric field gradients on a coarser k-mesh as a check (30 atoms, 147 k-points, spin-polarised): 6.2 min on 4 vCPUs (Intel Xeon).", "Our DFT code, r²SCAN single point (30 atoms, 324 k-points, spin-polarised): 60 s on 16 vCPUs (AMD EPYC).", "Together these used 78 vCPU-minutes."]}}